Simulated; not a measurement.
{"formula": "ScVPd6", "space_group": "P4/mmm", "property": "orbital make-up of the electronic states", "method": {"name": "r²SCAN, with Löwdin's projections of the states", "program": "our DFT code", "known_error": "In our tests on 61 crystals, our DFT code and VASP agreed within 0.05 eV on a centre and 1 point on a share nine times in ten, but another choice of orbitals often changes a share by 10 to 60% of itself, and typically moves a centre by 0.1 eV, or by 0.3 for an early metal's d and 0.7 for a metal's p."}, "notes": ["Our DFT code projects the states on free atoms' orbitals, made orthogonal by Löwdin's method, and our own script averages over energy, so counts and shares are approximate.", "A shell's centre is the mean energy of the middle 80% of its filled states, over all its element's atoms, and its marks are the means around their 10% and 90% points. Its count includes its share of the bonds, so a formally empty shell has one too.", "Energies are from the Fermi level, and states are counted down to −12 eV, or −17 for Sc 3d and V 3d. A shell may have gaps between its marks, so its centre is a mean and needn't be a level. Weight in a distant band can pull a mark far out, and the centre too.", "Densities of states are of both spins, and are converged to about 5%, except beside narrow peaks and in dips. Those at the Fermi level are averaged over about 0.1 eV, so beside a steep edge they take in its tail.", "The rest of the states lies in shells that aren't named, such as most elements' outer s, or in no orbital, as between the atoms. Most metals' empty p shells aren't projected on, so their neighbours' counts and shares take in part of that weight.", "The d shell of Sc is wide enough to take in part of the neighbours' states, so its weight in the filled states and at the Fermi level can be too high.", "The remaining notes are on the crystal's structure and ground state.", "r²SCAN can give a metal moments that are too large, or that the real one lacks, and can choose the wrong order."], "structure": {"cell": {"a": 3.913, "c": 7.888}, "sites": [["Sc", "1a", 0, 0, 0], ["V", "1b", 0, 0, 0.5], ["Pd", "1c", 0.5, 0.5, 0], ["Pd", "1d", 0.5, 0.5, 0.5], ["Pd", "4i", 0, 0.5, 0.2585]], "relaxed_in": "r²SCAN", "starting_structure": "a calculated one from the Alexandria database"}, "values": {"filled_shells": {"Sc 3d": {"electrons_per_atom": 1.7, "centre_eV": -2.73, "lower_mark_eV": -4.8, "upper_mark_eV": -0.6}, "V 3d": {"electrons_per_atom": 3.6, "centre_eV": -2.01, "lower_mark_eV": -4.7, "upper_mark_eV": -0.2}, "Pd 4d": {"electrons_per_atom": 9.3, "centre_eV": -2.96, "lower_mark_eV": -4.7, "upper_mark_eV": -1.0}}, "states_at_the_fermi_level_per_eV_per_atom": 0.5, "mean_states_per_eV_per_atom_in_ranges_from_the_fermi_level": {"−1.5 to 0 eV": 1.02, "−0.3 to 0 eV": 0.84, "0 to 0.3 eV": 0.32, "0 to 1.5 eV": 0.46}, "shares_at_the_fermi_level_percent": {"Pd 4d": 46, "V 3d": 36, "Sc 3d": 4, "the rest": 14}, "states_at_the_fermi_level_per_eV_per_atom_of_its_element": {"Sc 3d": 0.15, "V 3d": 1.45, "Pd 4d": 0.31}}, "ground_state": {"method": "r²SCAN", "program": "our DFT code", "energy_above_hull_meV_per_atom": 0, "magnetic_order": "antiferromagnetic"}, "notes_on_the_results": {"notes": ["Within 1.5 eV of the Fermi level the density of states, per eV and atom and averaged over about 0.1 eV, is highest (1.25) at the lower end of that range. Within 1.5 eV of the Fermi level it is lowest (0.22) at +1.15 eV."]}, "run_times": {"this_property": ["Our DFT code, r²SCAN single point with density of states (16 atoms, 7×7×7 k-mesh, 13×13×13 k-mesh for the density of states, spin-polarised): 2.0 min on 16 vCPUs (AMD EPYC)."]}}